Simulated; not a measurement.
{"formula": "Cr4Al3", "space_group": "I4/mmm", "property": "Bader charges", "method": {"name": "r²SCAN, with Bader's analysis of the density", "program": "our DFT code", "known_error": "In our tests on over 100 crystals, our DFT code's and VASP's mean charges of an element differed by 0.01 e in the median, and by about 0.3 e at most, in perchlorates, where our DFT code's match a calculation with all the electrons."}, "notes": ["Sites are numbered by element in the order of the structure's list, and are given only where an element's atoms differ by 0.05 e or more.", "A Bader charge is not an oxidation state: in a salt it's usually smaller, and in an alloy it also counts how the atoms share the space.", "Our own script averages the atoms' charges, and gives any maximum of the density on a bond between two like atoms of a non-metal or metalloid to those atoms.", "Electrons between the atoms, as in an electride, count as an atom's unless the density has a maximum there.", "The remaining notes are on the crystal's structure and ground state.", "r²SCAN puts the magnetic metals Cr, Fe and Co too low in energy beside many of their compounds, so one that has been made can seem unstable, most of all where that element is among its competing phases.", "r²SCAN can give a metal moments that are too large, or that the real one lacks, and can choose the wrong order."], "values": {"mean_charges_e": {"Cr": -0.26, "Al": 0.35}, "charges_of_unlike_sites_e": {"Cr1": -0.36, "Cr2": -0.17, "Al1": 0.4, "Al2": 0.33}, "mean_basin_volumes_Å3": {"Cr": 14.2, "Al": 12.6}}, "structure": {"cell": {"a": 3.016, "c": 20.786}, "sites": [["Cr", "4e", 0, 0, 0.1386], ["Cr", "4e", 0, 0, 0.4257], ["Al", "2a", 0, 0, 0], ["Al", "4e", 0, 0, 0.2902]], "relaxed_in": "r²SCAN", "starting_structure": "a calculated one from the Alexandria database"}, "ground_state": {"method": "r²SCAN", "program": "our DFT code", "energy_above_hull_meV_per_atom": 84, "magnetic_order": "antiferromagnetic"}, "run_times": {"this_property": ["Our DFT code, r²SCAN single point with Bader charges (14 atoms, 512 k-points, spin-polarised): 22 s on 16 vCPUs (AMD EPYC)."]}}